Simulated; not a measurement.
{"material": "amorphous Fe₇₉B₁₂Si₉", "nominal_atomic_percent": {"B": 12.0, "Fe": 79.0, "Si": 9.0}, "how_its_cells_were_made": "The learned potential PET-OMat-S 1.0 cooled 4 melts of about 100 atoms (starting temperature 2500 to 2700 K) at 70 to 75 K/ps, with its pressure corrected to DFT's, to 45% of their starting temperature, and then to 300 K in a few ps. VASP, in r²SCAN at one k-point, with collinear spin from a ferromagnetic start, then relaxed each glass's atoms and volume at 0 K. So fast a quench leaves more disorder than a real glass has, and the composition may really crystallise or unmix.", "cell": "Number 3 of 4. One cell's values scatter about the glass's.", "atoms_in_the_cell": {"B": 12, "Fe": 79, "Si": 9}, "structure": {"method": "A learned potential's quench, relaxed in r²SCAN by VASP.", "cubic_cell_side_angstrom": 10.361, "positions_angstrom": {"B": [[5.68, 6.38, 2.94], [2.34, 6.2, 7.64], [8.69, 9.98, 7.8], [1.47, 9.81, 7.36], [9.44, 7.35, 5.86], [10.3, 3.76, 3.75], [3.16, 6.1, 1.11], [4.7, 10.34, 8.53], [7.39, 2.45, 6.47], [9.55, 7.07, 2.46], [7.95, 3.51, 9.28], [5.65, 5.5, 6.21]], "Fe": [[3.99, 9.57, 1.36], [7.45, 6.4, 1.77], [6.75, 4.14, 7.59], [5.74, 3.46, 5.55], [8.24, 5.62, 8.88], [5.96, 2.95, 9.78], [1.28, 1.03, 5.9], [7.6, 8.39, 6.24], [2.56, 0.01, 9.59], [9.8, 5.07, 2.12], [8.97, 7.75, 8.06], [6.71, 4.62, 3.59], [8.06, 7.26, 4.04], [8.39, 8.69, 1.96], [9.71, 0.43, 2.16], [3.74, 6.99, 2.79], [0.13, 8.17, 4.01], [7.05, 1.76, 4.28], [4.83, 0.88, 5.25], [8.41, 1.98, 0.38], [5.86, 7.13, 4.93], [3.11, 0.6, 3.68], [1.81, 4.35, 8.46], [9.17, 1.42, 6.24], [10.06, 9.46, 6.32], [9.65, 1.84, 4.08], [2.16, 5.08, 5.93], [3.58, 6.24, 9.28], [8.58, 9.81, 10.04], [10.25, 5.56, 7.19], [5.12, 9.15, 6.62], [2.36, 9.22, 5.48], [9.96, 4.16, 9.89], [4.28, 8.86, 4.15], [3.23, 2.84, 5.82], [5.95, 0.48, 10.31], [3.84, 6.92, 6.34], [3.79, 2.04, 8.81], [1.75, 2.48, 10.1], [7.83, 5.9, 6.16], [7.46, 0.5, 2.08], [4.45, 2.84, 3.56], [0.33, 8.73, 1.15], [0.45, 9.01, 8.98], [3.3, 0.44, 7.08], [6.0, 8.48, 2.32], [9.13, 3.49, 7.6], [10.2, 5.77, 4.53], [9.43, 6.86, 0.27], [7.8, 1.54, 8.44], [0.31, 2.75, 1.73], [8.46, 3.13, 2.63], [10.29, 0.95, 8.28], [1.61, 4.94, 0.63], [2.92, 8.36, 8.07], [1.07, 7.51, 6.59], [6.77, 9.47, 8.41], [4.8, 4.65, 1.83], [1.95, 4.71, 3.45], [7.66, 4.34, 0.77], [0.52, 3.4, 5.85], [1.62, 2.39, 3.87], [2.54, 7.96, 0.35], [1.89, 0.73, 1.68], [5.89, 5.36, 9.63], [6.55, 9.54, 4.31], [8.51, 3.81, 5.17], [5.08, 6.9, 0.86], [6.05, 6.94, 7.76], [8.79, 9.9, 4.31], [7.16, 0.31, 6.31], [0.96, 6.65, 9.18], [4.82, 8.58, 9.61], [4.25, 4.55, 7.53], [6.25, 2.58, 1.88], [4.15, 1.72, 0.94], [4.29, 5.2, 4.5], [5.56, 1.65, 7.43], [1.24, 6.71, 2.21]], "Si": [[2.67, 3.12, 1.89], [1.75, 2.24, 7.71], [2.22, 8.83, 2.78], [7.16, 7.7, 10.03], [5.28, 0.56, 2.82], [3.75, 4.0, 10.04], [0.79, 0.02, 3.96], [0.23, 0.68, 0.11], [2.18, 6.94, 4.5]]}}, "density": {"method": "The volume that VASP's r²SCAN gave after the learned potential's quench.", "known_error": "Against 31 measured amorphous metals it was 3% high on average, and its root-mean-square error in a change was 9%.", "g_per_cm3": 7.16}}